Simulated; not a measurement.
{"material": "amorphous Ta₆₆Zn₃₄ oxide", "family": "optical oxide films and glasses", "design": {"base": "Ta", "second": "Zn", "second_percent": 34, "third": null, "third_percent": 0, "fourth": null, "fourth_percent": 0}, "nominal_atomic_percent": {"O": 66.56, "Ta": 22.07, "Zn": 11.37}, "method": "The learned potential PET-MAD-S 1.6 cooled 6 melts of about 100 atoms (starting temperature 3900 to 4400 K) at 87 to 96 K/ps, with its pressure corrected to DFT's, to 45% of their starting temperature, and then to 300 K in a few ps. r²SCAN+rVV10 then relaxed each glass's atoms and volume at 0 K. Springs kept the hot anions from pairing. So fast a quench leaves more disorder than a real glass has, and the composition may really crystallise or unmix. VASP then calculated the cells in r²SCAN+rVV10 at one k-point, without spin. A cell counts as relaxed if no force is over 0.15 eV/Å. A learned potential proposes how the ions follow a strain or a field, and directions in which it slides are pinned. That can leave one cell's modulus a fifth too high. The moduli are Voigt's averages, an upper bound. Neighbours are counted within 1.32 times the cation's usual distance to its three nearest anions, and their means are over the cations. The mean bond length averages each kind of bond's median. The formation energy is from the elements' crystals and molecules, whose runs had their own cutoff and k-meshes, with no correction. The electrons' responses are plain r²SCAN's. The spectrum is of independent electrons on a finer mesh, with the empty bands raised by HSE06's shift. Tauc's line is fitted where α is 30,000 to 200,000 per cm, and no gap is given where it ends well below the cells' lowest transitions. The index is at 633 nm, from ε∞ in a finite field, with that spectrum's dispersion.", "check_against_measurements": {"summary": "Against measurements on dense films and bulk glasses of oxides and oxynitrides, this method's mean error, and its root-mean-square error in a change, were: density 1% low and 5% (45 cases); Young's modulus 18% low and 21% (29 cases); index 1% high and 3% (34 cases); dielectric constant κ 3% low and 37% (76 cases); Tauc gap 13% low and 23% (31 cases, and 1 with no value). Over amorphous materials of all sorts, they were 1% high and 2% for 50 bond lengths, and 1% high and 13% for 53 coordination numbers. No formation energy or thermal conductivity was compared.", "properties": {"density": {"bar": "met", "least_change_taken_as_resolved": "12%"}, "Young's modulus": {"bar": "missed, with an error in a change of 21% (23% among films), against a bar of 11% and 64% for predicting no change", "least_change_taken_as_resolved": "26%"}, "refractive index": {"bar": "missed, with an error in a change of 4.1% among films, against a bar of 3.5% and 19% for predicting no change", "least_change_taken_as_resolved": "7%"}, "dielectric constant κ": {"bar": "missed, with an error in a change of 37% (45% among films), against a bar of 15% and 90% for predicting no change", "least_change_taken_as_resolved": "57%"}, "Tauc gap": {"bar": "missed, with an error in a change of 23%, against a bar of 9% and 39% for predicting no change", "least_change_taken_as_resolved": "26%"}, "mean bond length": {"bar": "missed, with an error in a change of 2.7% among films, against a bar of 2% and 22% for predicting no change", "least_change_taken_as_resolved": "4%"}, "mean coordination number": {"bar": "missed, with an error in a change of 13% (15% among films), against a bar of 10% and 69% for predicting no change", "least_change_taken_as_resolved": "17%"}}}, "density_g_per_cm3": {"mean": 7.26, "standard_error": 0.124, "cells": 6}, "youngs_modulus_gpa": {"mean": 90.416, "standard_error": 7.497, "cells": 6}, "refractive_index": {"mean": 2.064, "standard_error": 0.029, "cells": 4}, "static_dielectric_constant": {"mean": 17.314, "standard_error": 0.96, "cells": 4}, "tauc_gap_ev": {"mean": 4.694, "standard_error": 0.048, "cells": 4}, "mean_coordination": {"mean": 5.3, "standard_error": 0.05, "cells": 6}, "mean_bond_length_angstrom": {"mean": 1.974, "standard_error": 0.004, "cells": 6}, "formation_energy_ev_per_atom": {"mean": -2.7, "standard_error": 0.012, "cells": 6}, "reuss_lower_bound_on_youngs_modulus_gpa": 80.104, "neighbours": {"O": {"Ta": {"number": 1.889, "median_distance_angstrom": 1.963}, "Zn": {"number": 0.774, "median_distance_angstrom": 2.0}}, "Ta": {"O": {"number": 5.697, "median_distance_angstrom": 1.963}}, "Zn": {"O": {"number": 4.529, "median_distance_angstrom": 2.0}}}, "spectrum": {"note": "Near and below the gap it includes the defect states that so fast a quench leaves.", "photon_energy_ev": [3.7, 4.2, 4.7, 5.2, 5.7, 6.2, 6.7, 7.2, 7.7], "epsilon_2": [0.0, 0.0, 0.037, 0.571, 2.144, 4.046, 5.169, 5.438, 5.098]}, "notes_on_the_results": {"remarks": ["HSE06's highest filled and lowest empty levels at Γ, which may be a defect's, lie 4.73, 4.59, 4.85, 4.68 eV apart in the cells. It puts the six levels on each side of the gap 1.12 eV further apart, on average, than r²SCAN does.", "Tauc's line is fitted to the cells' mean r²SCAN spectrum of independent electrons, raised by that much, where α is 30,000 to 200,000 cm⁻¹. α first reaches 10,000 cm⁻¹ at 4.85 eV and 100,000 cm⁻¹ at 5.40 eV.", "The cells' own indices are 2.069, 1.999, 2.047, 2.139, and those cells' mean density is 7.217 g/cm³."]}, "run_times": ["melt and quench on the learned potential PET-MAD-S 1.6 (with VASP's single points, to correct its pressure), 6 runs (99 to 101 atoms): 3,902 to 5,579 s each on 4 vCPUs (Intel Xeon).", "r²SCAN+rVV10 relaxation in VASP, 6 runs (99 to 101 atoms): 878 to 1,748 s each on 16 vCPUs (AMD EPYC, Intel Xeon).", "r²SCAN response to a field in VASP, 4 runs (99 to 101 atoms): 1,173 to 4,194 s each on 16 vCPUs (AMD EPYC, Intel Xeon).", "r²SCAN+rVV10 force constants in VASP, 4 runs (99 to 101 atoms): 1,387 to 2,171 s each on 16 vCPUs (AMD EPYC).", "r²SCAN+rVV10 elastic constants in VASP, 6 runs (99 to 101 atoms): 2,450 to 3,135 s each on 16 vCPUs (AMD EPYC, Intel Xeon).", "HSE06 levels in VASP, 4 runs (99 to 101 atoms): 305 to 367 s each on 16 vCPUs (AMD EPYC).", "r²SCAN optical spectrum in VASP, 4 runs (99 to 101 atoms): 902 to 1,400 s each on 16 vCPUs (AMD EPYC, Intel Xeon).", "r²SCAN response to a field in VASP (again, by damped steps, as the Born charges had missed their sum rule) (101 atoms): 3,759 s on 16 vCPUs (Intel Xeon)."]}